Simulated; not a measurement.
{"formula": "FeCuZn6", "space_group": "P4/mmm", "property": "relaxed structure and formation energy", "method": {"name": "r²SCAN", "program": "dft", "known_error": "On magnetic metals in our tests, it missed measured formation enthalpies by 0.08 eV per atom and volumes by 2% on average. Its competing phases and elements may have used any of our builds. Put on one zero, their energies agreed within 0.13 meV per atom in nine of ten, but about one magnetic run in fifty ended in another state."}, "notes": ["A learned potential took the relaxation's first steps, and DFT finished it. No distortion of lower symmetry was looked for, except any that an order of spins or orbitals brings, so the crystal may be unstable against one.", "The hull is built from a list of measured and predicted phases of these elements, in the same method. Most of those were relaxed by a learned potential and then loosely by DFT, which in a few left the potential's cell as it was.", "In our tests the cohesive energies of 22 transition metals missed by 0.4 eV per atom on average, and a compound carries its elements' errors in proportion.", "The states at the Fermi level are averaged over about 0.1 eV.", "A label such as Zn1 counts that element's sites, in the structure's order.", "The formation energy is relative to ferromagnetic bcc Fe, fcc Cu and hcp Zn.", "Our list of phases has no other structure of this formula, so none was compared.", "r²SCAN puts the magnetic metals Cr, Fe and Co too low in energy beside many of their compounds, so one that has been made can seem unstable, most of all where that element is among its competing phases. In our tests, the formation energies of CoSb, Co₂P, Zr₂Co, HfCo₂, FeGe, FeSi and Cr₃Si lay about 0.1 to 0.2 eV per atom above measured ones, but those of Pt's alloys with Cr or Fe (CrPt₃, FePt, FePt₃ and Fe₃Pt) lay about as far below.", "r²SCAN can give a metal moments that are too large, or that the real one lacks, and can choose the wrong order."], "values": {"formation_energy_eV_per_atom": -0.026, "energy_above_hull_meV_per_atom": 32, "cohesive_energy_eV_per_atom": 2.2, "band_gap_eV": 0.0, "states_at_fermi_level_per_eV_per_atom": 0.31, "unenhanced_sommerfeld_coefficient_mJ_per_K2_per_mol_of_atoms": 0.74, "density_g_per_cm3": 8.09, "volume_Å3_per_atom": 13.13, "magnetic_order": "antiferromagnetic", "kind_of_order_is_decided_in_this_method": true, "net_moment_μB_per_formula_unit": 0.0, "dimensions_of_bonding": 3, "is_polar": false, "nearest_neighbours_Å": {"Cu–Zn": 2.64, "Zn–Zn": 2.64, "Fe–Zn": 2.65}, "neighbours": {"Fe": "12 Zn at 2.65 Å [cuboctahedron]", "Cu": "12 Zn (8 at 2.64 and 4 at 2.65 Å) [cuboctahedron]", "Zn1": "8 Zn at 2.65 Å and 4 Fe at 2.65 Å [cuboctahedron]", "Zn2": "8 Zn at 2.64 Å and 4 Cu at 2.65 Å [cuboctahedron]", "Zn3": "2 Cu at 2.64 Å, 8 Zn (2 at 2.64 and 6 at 2.65 Å) and 2 Fe at 2.65 Å [cuboctahedron]"}, "shortest_distances_of_other_pairs_Å": {"Fe–Cu": 3.73, "Fe–Fe": 3.75, "Cu–Cu": 3.75}, "lowest_mixture_of_other_formulas": [{"formula": "Fe4Zn9", "space_group": "I-43m", "share_of_atoms": 0.406, "formation_energy_eV_per_atom": -0.031, "structure_is_from": "the Materials Project"}, {"formula": "CuZn7", "space_group": "P-6m2", "share_of_atoms": 0.342, "formation_energy_eV_per_atom": -0.048, "structure_is_from": "Alexandria"}, {"formula": "Cu17Zn35", "space_group": "P1", "share_of_atoms": 0.252, "formation_energy_eV_per_atom": -0.115, "structure_is_from": "the Materials Project"}], "energy_above_that_mixture_meV_per_atom": 32}, "structure": {"cell": {"a": 3.752, "c": 7.461}, "sites": [["Fe", "1a", 0, 0, 0], ["Cu", "1b", 0, 0, 0.5], ["Zn", "1c", 0.5, 0.5, 0], ["Zn", "1d", 0.5, 0.5, 0.5], ["Zn", "4i", 0, 0.5, 0.2506]], "relaxed_in": "r²SCAN", "before_relaxation": {"source": "a calculated one from the Alexandria database", "space_group": "P4/mmm", "cell": {"a": 3.738, "c": 7.804}, "sites": [["Fe", "1a", 0, 0, 0], ["Cu", "1b", 0, 0, 0.5], ["Zn", "1c", 0.5, 0.5, 0], ["Zn", "1d", 0.5, 0.5, 0.5], ["Zn", "4i", 0, 0.5, 0.2467]]}}, "run_times": {"relaxation_and_ground_state": ["The learned potential PET-OMat, first guess at the structure, which DFT may not use (8 atoms): 11 s on 4 vCPUs (AMD EPYC).", "r²SCAN single point, 10 runs: from 7 s (8 atoms, 72 k-points, spin-polarised) to 25 s (8 atoms, 968 k-points, spin-polarised) on 4 vCPUs (AMD EPYC), summing to 2.4 min.", "r²SCAN single point, 3 runs (16 atoms, spin-polarised): from 11 s (150 k-points, light settings) to 20 s (484 k-points) on 16 vCPUs (AMD EPYC), summing to 44 s.", "r²SCAN relaxation, 3 runs (spin-polarised): from 10 s (8 atoms, 384 k-points, 6 steps) to 27 s (16 atoms, 484 k-points, 4 steps) on 16 vCPUs (AMD EPYC), summing to 53 s.", "r²SCAN single point with band energies (16 atoms, 484 k-points, bands at 123 k-points, spin-polarised): 27 s on 16 vCPUs (AMD EPYC).", "Together these used 43 vCPU-minutes."]}}